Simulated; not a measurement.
{"formula": "K2USe3", "space_group": "C2/m", "property": "electric field gradients and quadrupole couplings", "method": {"name": "r²SCAN+rVV10", "program": "dft", "known_error": "In our tests on 74 crystals, none a known magnet or with a U, 83 quadrupole couplings lay typically 10% from the measured ones, but small ones can be far off, and in four salts with nearly degenerate d orbitals Fe's Mössbauer splittings were mostly 1.6 to 3 times too large."}, "notes": ["The gradients are for atoms at rest. Vzz is the tensor's principal value of largest size. A coupling is the size of eQVzz/h, for the isotope's tabulated quadrupole moment Q (Stone, IAEA, INDC(NDS)-0833, 2021). A site's number counts its element's sites in the structure's order.", "Spin–orbit coupling is left out, which can move the gradients at and beside U. In our tests it moved some heavy elements' by next to nothing, and Bi's in Bi₂Se₃ by over half.", "The gradients are those of the magnetic state, whose order, uneven filling of the orbitals or slight distortion can give a site a gradient or an asymmetry that the structure's symmetry forbids. Where it makes a site's atoms differ, the largest is given. An NQR line leaves out the hyperfine field of that order, which would split it.", "The remaining notes are on the crystal's structure and ground state.", "A partly filled 5f shell has several states in r²SCAN, and a calculation can end in one that is up to 0.1 eV per atom above the lowest, with another gap and another ranking of the magnetic orders.", "The ground state's moments on uranium are the spins alone, without the orbital moments that spin–orbit coupling brings. The real moments on uranium, and their order, may be quite different, or they may vanish.", "r²SCAN puts the filled 5f levels of uranium too high and the empty ones too low, which can close a gap, and then makes its magnetic order unreliable.", "The ground state's two gaps alone don't show whether spin–orbit coupling has inverted the bands.", "r²SCAN+rVV10 can give a metal moments that are too large, or that the real one lacks, and can choose the wrong order."], "caution": "Some of these results are doubtful; see the notes after them.", "values": {"sites": {"K1": {"Vzz_1e21_V_per_m2": -2.5, "asymmetry": 0.24, "Vzz_axis": "at 13° to its shortest bond (to Se)", "isotope": "39K", "quadrupole_coupling_size_MHz": 3.65, "highest_NQR_line_MHz": 1.84}, "K2": {"Vzz_1e21_V_per_m2": 1.26, "asymmetry": 0.13, "Vzz_axis": "at 63° to its shortest bond (to Se)", "isotope": "39K", "quadrupole_coupling_size_MHz": 1.84, "highest_NQR_line_MHz": 0.923}, "K3": {"Vzz_1e21_V_per_m2": -1.65, "asymmetry": 0.51, "Vzz_axis": "at 41° to its shortest bond (to Se)", "isotope": "39K", "quadrupole_coupling_size_MHz": 2.41, "highest_NQR_line_MHz": 1.26}, "U": {"Vzz_1e21_V_per_m2": null}, "Se1": {"Vzz_1e21_V_per_m2": -2.79, "asymmetry": 0.83}, "Se2": {"Vzz_1e21_V_per_m2": -2.35, "asymmetry": 0.91}}}, "structure": {"cell": {"a": 7.506, "b": 12.979, "c": 7.936, "beta": 108.52}, "sites": [["K", "2a", 0, 0, 0], ["K", "2d", 0, 0.5, 0.5], ["K", "4g", 0, 0.3455, 0], ["U", "4h", 0, 0.1678, 0.5], ["Se", "4i", 0.2021, 0, 0.7093], ["Se", "8j", 0.2428, 0.1851, 0.2868]], "relaxed_in": "r²SCAN+rVV10", "starting_structure": "a calculated one, made by putting other elements into a structure from the Materials Project or the Crystallography Open Database and relaxing it with the learned potential PET-OMat"}, "ground_state": {"method": "r²SCAN+rVV10", "program": "dft", "energy_above_hull_meV_per_atom": 0, "magnetic_order": "ferromagnetic", "kind_of_order_is_decided_in_this_method": false}, "notes_on_the_results": {"notes": ["In 10²¹ V/m², Vzz comes out as −2.92 (asymmetry 0.53) at U. That isn't given as a value, since the f shell may be partly filled, and this calculation can't be relied on for which of its orbitals are filled.", "At Se1 and Se2, a coarser mesh of k-points may change the gradient by up to a quarter, or by 0.04 × 10²¹ V/m² where it is small.", "Where the asymmetry is near 1, Vzz's sign and axis say little.", "The remaining notes are on the crystal's structure and ground state.", "The magnetic order is undecided, since an order that lay near or below parallel spins in rougher runs has no final run on this structure.", "The ground state's bands, in r²SCAN+rVV10, touch or overlap only slightly, and that functional can close a real gap."]}, "run_times": {"this_property": ["r²SCAN+rVV10 single point with electric field gradients, 2 runs (24 atoms, spin-polarised): 3.4 min (140 k-points) and 31 min (294 k-points) on 16 vCPUs (AMD EPYC)."]}}